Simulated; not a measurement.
{"formula": "Ca4Mn3O3(BO3)3(CO3)", "space_group": "P6_3", "property": "dielectric response", "method": {"name": "r²SCAN+U (U = 1.7 eV on Mn) finite displacements for the vibrations and the Born charges, by forces and Berry phases, and HSE06 perturbation theory for the electronic permittivity, at 0 K, in its magnetic order", "program": "dft", "known_error": "In our tests of this method on magnetic insulators in which HSE06 gave a value, most of them with a U, the electronic permittivity was typically 5% from the measured one (12 crystals, whose mean errors reached 10%), and the static one typically 7% (15, many measured at room temperature, whose mean errors reached 21%)."}, "notes": ["Perturbation theory here doesn't take r²SCAN with spin, so the electronic permittivity is HSE06's, on the same structure.", "The indices and the reflectance, at normal incidence, hold well below the gap and above the vibrations, and the polarisability is by Clausius and Mossotti's relation. A single permittivity is a mean over directions, and the single index and the reflectance follow from the mean electronic permittivity. The principal indices are listed lowest first, and the birefringence is their spread.", "Tensors have x along a and y in the plane of a and b, and a Born tensor is that of the atom at its site's listed position, with a row for each direction of the field. An element's sites are numbered in the structure's order.", "The listed frequencies are harmonic, at Γ and transverse, with each degenerate set given once. Stability away from Γ wasn't calculated.", "The static permittivity is for a cell that keeps its shape, so it leaves out any part from a piezoelectric strain.", "The remaining notes are on the crystal's structure and ground state.", "In our tests on oxides, the gap in r²SCAN with a U missed measured ones by 0.5 eV on average, and was about as often too wide as too narrow.", "r²SCAN+U can choose the wrong magnetic order, or give one to a crystal that really has none."], "structure": {"cell": {"a": 10.61, "c": 5.897}, "sites": [["Ca", "2b", "1/3", "2/3", 0], ["Ca", "6c", 0.132, 0.3017, 0.0039], ["Mn", "6c", 0.0007, 0.5003, 0.7529], ["B", "6c", 0.2175, 0.4482, 0.5029], ["C", "2a", 0, 0, 0.1851], ["O", "6c", 0.0521, 0.1386, 0.6812], ["O", "6c", 0.0835, 0.6848, 0.5006], ["O", "6c", 0.0935, 0.6206, 0.0035], ["O", "6c", 0.1675, 0.4697, 0.2976], ["O", "6c", 0.1711, 0.4737, 0.7083]], "relaxed_in": "r²SCAN+U (U = 1.7 eV on Mn)", "starting_structure": "a calculated one from the Materials Project"}, "values": {"static_permittivity": 9.7, "electronic_permittivity": 3.4, "ionic_permittivity": 6.3, "refractive_index": 1.84, "principal_refractive_indices": [1.813, 1.813, 1.904], "birefringence": 0.091, "reflectance_below_the_gap": 0.088, "electronic_polarisability_Å3_per_formula_unit": 30.5, "static_permittivity_tensor": [[9.1, 0, 0], [0, 9.1, 0], [0, 0, 10.9]], "electronic_permittivity_tensor": [[3.29, 0, 0], [0, 3.29, 0], [0, 0, 3.63]], "born_charges_e": [{"site": "Ca1", "mean": 2.43, "tensor": [[2.58, -0.09, 0], [0.09, 2.58, 0], [0, 0, 2.15]]}, {"site": "Ca2", "mean": 2.52, "tensor": [[2.6, 0.1, 0.01], [0.19, 2.69, 0.08], [0.03, -0.02, 2.28]]}, {"site": "Mn", "mean": 3.12, "tensor": [[2.92, 0.19, -0.19], [-0.03, 2.55, 0.07], [0.02, 0.92, 3.89]]}, {"site": "B", "mean": 2.28, "tensor": [[3.02, -0.84, 0], [-0.55, 0.79, 0.01], [-0.01, 0.03, 3.01]]}, {"site": "C", "mean": 2.1, "tensor": [[2.95, -0.08, 0], [0.08, 2.95, 0], [0, 0, 0.39]]}, {"site": "O1", "mean": -1.54, "tensor": [[-1.29, 0.23, -0.01], [0.15, -2.4, -0.13], [-0.01, -0.1, -0.92]]}, {"site": "O2", "mean": -2.07, "tensor": [[-2.15, -0.74, 0], [-0.93, -2.35, -0.01], [-0.01, 0, -1.7]]}, {"site": "O3", "mean": -2.11, "tensor": [[-1.27, -0.37, 0], [-0.28, -2.13, 0.01], [0.01, 0, -2.92]]}, {"site": "O4", "mean": -1.86, "tensor": [[-2.25, 0.26, -0.6], [0.21, -1.08, -0.04], [-0.53, 0.07, -2.24]]}, {"site": "O5", "mean": -1.86, "tensor": [[-2.25, 0.25, 0.58], [0.22, -1.1, -0.01], [0.51, -0.11, -2.24]]}], "infrared_active_frequencies_cm-1": [105, 112, 120, 125, 135, 163, 166, 172, 184, 194, 207, 209, 214, 226, 233, 247, 249, 263, 279, 285, 305, 307, 311, 333, 337, 368, 378, 402, 416, 456, 531, 559, 573, 613, 643, 654, 658, 660, 700, 722, 749, 850, 941, 942, 1085, 1211, 1216, 1220, 1234, 1499], "permittivity_that_each_adds": [0.23, 0.02, 0.14, 0.11, 0.12, 0.25, 0.4, 0.05, 0.02, 0.42, 0.15, 0.02, 0.08, 0.43, 0.84, 0.0, 0.04, 0.06, 0.4, 0.0, 0.46, 0.09, 0.21, 0.01, 0.0, 0.19, 0.0, 0.14, 0.0, 0.39, 0.0, 0.0, 0.4, 0.11, 0.0, 0.03, 0.0, 0.0, 0.0, 0.07, 0.0, 0.01, 0.01, 0.0, 0.0, 0.07, 0.01, 0.09, 0.17, 0.07], "other_optical_frequencies_cm-1": [104, 117, 131, 134, 140, 150, 160, 186, 187, 199, 205, 212, 216, 217, 225, 240, 255, 257, 262, 273, 276, 294, 300, 309, 320, 364, 376, 379, 382, 390, 407, 457, 560, 566, 590, 600, 623, 631, 660, 674, 697, 722, 746, 895, 931, 940, 1083, 1201, 1225, 1253, 1300, 1435], "highest_polar_longitudinal_frequency_cm-1": 1529}, "measured": ["Measured: refractive index 1.81 (gaudefroyite, at 589 nm, in the basal plane).", "Measured: refractive index 2.02 (gaudefroyite, at 589 nm, along c)."], "ground_state": {"method": "r²SCAN+U", "program": "dft", "energy_above_hull_meV_per_atom": 0, "magnetic_order": "ferromagnetic"}, "notes_on_the_results": {"notes": ["Of the 6.30 that the ions add to the mean permittivity, 0.84 comes from the vibration at 233 cm⁻¹ (kinetic energy 49% O and 40% Ca). The lowest vibration that adds 0.1 or more is at 105 cm⁻¹ (65% O and 27% Ca), and adds 0.23. The polar vibrations' mean frequency, weighted by what each adds and taken over inverse squares, is 218 cm⁻¹.", "The lowest optical vibration's kinetic energy is 44% O, 38% Mn and 16% Ca, and the highest one's 73% C and 27% O.", "For comparison, the crystal was relaxed again and calculated wholly in PBEsol, with a U of 3.9 eV on Mn. Its volume there is 0.5% smaller. Its gap on the k-mesh is then 1.63 eV. That gives a mean electronic permittivity of 4.00 and a static one of 10.7, with the lowest vibration at 93 cm⁻¹. That relaxation, and any run in PBEsol with phonons or Berry phases, count in this record's times, but not in its values."]}, "run_times": {"this_property": ["r²SCAN+U finite-difference Γ-point phonons with their ground state (52 atoms, 45 k-points, spin-polarised): 38 min on 16 vCPUs (Intel Xeon).", "r²SCAN+U single point with Berry-phase polarisation, 53 runs (52 atoms, 45 k-points, spin-polarised): 38 s to 3.8 min each on 16 vCPUs, summing to 77 min.", "HSE06 single point (52 atoms, 12 k-points, spin-polarised): 6.6 min on 16 vCPUs (Intel Xeon).", "HSE06 DFPT permittivity and Born charges with their ground state (52 atoms, 12 k-points, further k-points of its own for the field's response, spin-polarised): 11 min on 32 vCPUs (Intel Xeon).", "PBEsol+U single point, 3 runs (52 atoms, spin-polarised): from 62 s (36 k-points) to 2.1 min (112 k-points) on 4 vCPUs, summing to 5.0 min.", "PBEsol+U search for the lowest filling of the orbitals (52 atoms, 12 k-points, spin-polarised, light settings): 1.9 min on 4 vCPUs (Intel Xeon Platinum 8375C).", "PBEsol+U relaxation (52 atoms, 36 k-points, spin-polarised, 6 steps): 45 s on 16 vCPUs (AMD EPYC).", "PBEsol+U single point with band energies (52 atoms, 112 k-points, bands at 37 k-points, spin-polarised): 3.1 min on 4 vCPUs (Intel Xeon 6975P-C).", "PBEsol+U single point with band energies (52 atoms, 112 k-points, bands at 49 k-points, spin-polarised): 62 s on 16 vCPUs (AMD EPYC).", "PBEsol+U single point with band energies (52 atoms, 112 k-points, bands at 21 k-points, spin-polarised): 5 s on one H100 GPU.", "PBEsol+U DFPT Γ-point phonons, permittivity and Born charges with their ground state (52 atoms, 45 k-points, further k-points of its own for the field's response, spin-polarised): 8.2 min on 16 vCPUs (AMD EPYC).", "Together these used 41 vCPU-hours and 5 s of an H100."]}}